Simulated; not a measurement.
{"formula": "WCrB2", "space_group": "I4_1md", "property": "a calculation that gave no result", "of": {"calculation": "magnetocrystalline anisotropy", "settings": {"functional": "r2SCAN", "self-consistent": false}}, "method": {"name": "magnetocrystalline anisotropy, for the crystal as relaxed in r²SCAN", "program": "dft"}, "notes": ["The remaining notes are on the crystal's structure and ground state.", "r²SCAN puts the magnetic metals Cr, Fe and Co too low in energy beside many of their compounds, so one that has been made can seem unstable, most of all where that element is among its competing phases.", "r²SCAN can give a metal moments that are too large, or that the real one lacks, and can choose the wrong order."], "structure": {"cell": {"a": 3.045, "c": 16.294}, "sites": [["W", "4a", 0, 0, 0], ["Cr", "4a", 0, 0, 0.3944], ["B", "4a", 0, 0, 0.5441], ["B", "4a", 0, 0, 0.857]], "relaxed_in": "r²SCAN", "starting_structure": "a calculated one from the Open Quantum Materials Database"}, "ground_state": {"method": "r²SCAN", "program": "dft", "energy_above_hull_meV_per_atom": 4, "magnetic_order": "antiferromagnetic"}, "notes_on_the_results": {"notes": ["The anisotropy is not settled, since the spins' response to spin–orbit coupling comes out unstable. An unstable response may be the method's fault, or the calculated collinear order may be no minimum."]}, "run_times": {"this_calculation": ["r²SCAN single point with force-theorem magnetic anisotropy, stopped by an error, 3 runs (16 atoms, 288 k-points, spin-polarised): 76 s to 2.2 min each on 16 vCPUs (AMD EPYC), summing to 4.9 min."]}}